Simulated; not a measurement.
{"subject": "A step of wet etching: the Si–N bond of Si(OH)₂–NH in the ring Si(OH)₂NH(SiH₂NH), attacked in water by water, with 3 further water molecules", "context": "The cluster is a free molecule that stands for one site of silicon nitride, with no lattice to hold it. The etchant is met in rinses and every aqueous bath. Clusters and etchants are crossed systematically, so this needn't be a workable etch, and one step's rate isn't a film's etch rate.", "cluster_smiles": "O[Si:1]1(O)N[SiH2][NH:2]1", "etchant_smiles": "[OH2:3]", "numbered_atoms": "1 is the centre, 2 leaves it, and 3 or an atom like it attacks. Protons on N, O, S and halogens are free to move, so the names are of the starting forms.", "total_charge": 0, "method": {"search": "A learned potential (OrbMol-v2), with a correction for the solvent that we fitted to DFT, searched at random for the complexes, intermediates and saddles, with protons passing directly or by way of the other molecules. It kept only paths on which the named etchant breaks the named bond, though a water may bind the centre too, and which leave the cluster's other bonds whole. So an attack by another of the molecules, on another bond or on a capping group may be faster. Most of that search ran on a quicker network that we taught to copy the potential, which then refined the lowest. All structures are closed shells, so no path by way of radicals, or of the solid's own electrons and holes, was searched.", "structures_and_vibrations": "B3LYP-D4 in PySCF, in a C-PCM continuum of water with SMD's radii (but at least 2 Å for metals), then converged the lowest candidates, followed each saddle downhill to both its ends by relaxations in short steps, and gave the vibrations, by differences of its forces. Its basis is def2-SVP on H to F, and def2-TZVP on heavier atoms without the main groups' f functions, with diffuse functions on N, chalcogens and halogens. Every structure, vibration and energy here is from DFT or beyond. ", "energies": "Final energies are single points by PySCF, in the def2-TZVPD basis with density fitting, in SMD's continuum of water at 25 °C, with SMD18's radii for Br and I and at least 2 Å for each metal. Elements past Kr have def2's scalar-relativistic core potentials, and there is no other relativity, no spin–orbit coupling and no counterpoise correction. The second continuum is C-PCM, with 1.2 times the van der Waals radii (1.32 Å for H, and at least 2.4 Å for metals) and no surface tensions. The values in a vacuum are on the same structures. There most ions with two or more negative charges don't bind their last electrons, which only the basis holds in. CCSD(T) is a composite estimate of its basis limit in a vacuum, with ωB97M-V's solvation energy added: Hartree–Fock in quadruple zeta, MP2's correlation extrapolated from triple and quadruple zeta (both by PySCF), and Psi4's DLPNO-CCSD(T) less its local MP2 in triple zeta, with its normal cut-offs, but for a tight one on pairs and looser ones on triples. The bases are jun-cc-pV(n+d)Z for H, B to F and Al to Cl, cc-pwCVnZ for the d block, and aug-cc-pwCVnZ less its highest diffuse shell for the heavier p block, with core potentials from Cu on. The d block's outer cores and the heavier p block's d shells are correlated, and other cores are frozen. On 14 small reactions of ours, the local approximation was 0.014 eV (0.6% of their mean size) from canonical CCSD(T) on average, and at most 0.04 eV (3%), and bound every complex a little too weakly.", "charges_and_bond_orders": "Charges, Wiberg's bond orders (both in intrinsic atomic orbitals) and frontier levels are ωB97M-V's in SMD. Atoms are numbered by their lines in that point's own structure, and angles are in degrees.", "free_energies": "A free energy adds to each method's energy the zero-point and thermal terms of a rigid rotor and harmonic oscillator, with Grimme's free-rotor entropy for soft modes, at 1 mol/L. Each state is the lowest arrangement that was found for it, with no symmetry number or entropy of conformers, so values are for one bond. Changes of conformer and of hydrogen bonds, the moves of protons away from an intermediate's centre or within the reactants' and products' complexes, and a metal's uptake of water are all taken to be fast.", "barriers_and_rates": "The barrier is the largest rise in free energy along the path, from the separate reactants, their complex, or any intermediate that is reached before that rise's top. B3LYP-D4, with estimated thermal terms, judges which minima off the path are so reached. But where such a minimum seemed deep enough to raise the barrier, and its way in lay within about 30 kJ/mol of that top, ωB97M-V at 25 °C settles it for all methods. Every method's barrier is along the path that is lowest by ωB97M-V, which needn't be its own lowest. Rates are Eyring's, with no tunnelling or recrossing. The continuum is that of pure water at 25 °C at every temperature, which is a rough stand-in for a hot or concentrated bath, and its own entropy is counted in the energy. Bringing molecules together costs a gas's entropy here, so a barrier from the separate reactants probably grows too fast with temperature, by roughly 15 kJ/mol in 100 K, and these rates give no reliable activation energy."}, "known_errors": "These calculations missed their check against measurements, in every method. On 31 measured rates of molecules in water, ωB97M-V's barriers are 13 kJ/mol (17%) off on average, which is over a hundredfold in rate. It orders 49 of 53 clearly different pairs of molecules' rates rightly, but its differences are about as far off as the measured ones are large. Against 19 etch rates of Si, Ge and their compounds, each taken as one site's barrier, it's 27 kJ/mol (30%) off, and orders only 16 of 21 clear pairs rightly, so it doesn't predict selectivities. Its 22 activation energies are 30 kJ/mol (51%) too low on average. No molecule tested an oxidation, fluoride's attack on Si, or any bond of Si or Ge but Si–O, and nothing tested HfO₂, ZrO₂, a low-k film or any III–V compound but AlN. For Si–N bonds, ωB97M-V's barriers are 38 kJ/mol (40%) too low on average against six etch rates of silicon nitride, and they wrongly make it faster than silica in dilute HF. In our own tests, three new searches in place of the one, with an earlier and less thorough way of following them up, moved 102 barriers by 4 kJ/mol (6%) on average, 13 of them by over 10, and by at most 26. Converging and vibrating the structures again in a triple-zeta basis on every atom moved 21 smaller cases' barriers by 1.2 kJ/mol (1.4%) on average, and by at most 4. The forces leave out the grid's response. Adding it, on a finer grid, moved 34 structures' free energies by 0.3 kJ/mol on average (0.4% of a typical barrier), and by at most 3.", "separate_reactants": {"about": "The zero of every level is the cluster alone at 1 mol/L, and the etchant together with its waters at 13.8 mol/L, which is pure water's 55.3 shared among such clusters, each in the continuum.", "cluster": {"centre": "Si2", "centre's_charge": 1.85, "centre's_neighbours": [{"atoms": "Si2–N6", "group": "NH(Si), which leaves", "length_ang": 1.721, "bond_order": 0.76, "charge": -1.22, "hydrogen_bonds_accepted": 0}, {"atoms": "Si2–O1", "group": "OH", "length_ang": 1.648, "bond_order": 0.75, "charge": -0.91, "hydrogen_bonds_accepted": 0, "angle_from_the_leaving_atom": 118}, {"atoms": "Si2–O3", "group": "OH", "length_ang": 1.643, "bond_order": 0.74, "charge": -0.91, "hydrogen_bonds_accepted": 0, "angle_from_the_leaving_atom": 116}, {"atoms": "Si2–N4", "group": "NH(Si)", "length_ang": 1.721, "bond_order": 0.76, "charge": -1.22, "hydrogen_bonds_accepted": 0, "angle_from_the_leaving_atom": 87}], "highest_filled_eV": -9.47, "lowest_empty_eV": 0.743}, "etchant_with_its_waters": {"molecules": "4 H₂O", "highest_filled_eV": -11.552}}, "mechanism": "associative: the centre takes a new group, and the bond breaks afterwards", "lowest_path_found": [{"point": "the reactants' complex", "molecules": "Si₂H₆N₂O₂ + 4 H₂O", "free_energy_at_25_C_kJ_per_mol": {"ωB97M-V": 15.0, "PBE0-D3(BJ)": 7.5, "r²SCAN-D4": 6.8, "LC-ωPBE-D3(BJ)": 14.4, "CCSD(T)": 16.1, "ωB97M-V in C-PCM": 14.5}, "energy_without_thermal_terms_by_ωB97M-V_kJ_per_mol": -36.9, "centre": "Si2", "centre's_charge": 1.84, "centre's_neighbours": [{"atoms": "Si2–N6", "group": "NH(Si), which leaves", "length_ang": 1.755, "bond_order": 0.69, "charge": -1.2, "hydrogen_bonds_accepted": 1}, {"atoms": "Si2–O1", "group": "OH", "length_ang": 1.626, "bond_order": 0.8, "charge": -0.93, "hydrogen_bonds_accepted": 0, "angle_from_the_leaving_atom": 115}, {"atoms": "Si2–O3", "group": "OH", "length_ang": 1.641, "bond_order": 0.75, "charge": -0.9, "hydrogen_bonds_accepted": 1, "angle_from_the_leaving_atom": 116}, {"atoms": "Si2–N4", "group": "NH(Si)", "length_ang": 1.723, "bond_order": 0.76, "charge": -1.21, "hydrogen_bonds_accepted": 0, "angle_from_the_leaving_atom": 87}], "imaginary_modes_counted_as_real_per_cm": ["12i"]}, {"point": "saddle 1", "what": "Between the two ends of its descents, Si2–O10 forms.", "unstable_mode_per_cm": "96i", "that_mode_mostly_changes": ["Si2–O10"], "free_energy_at_25_C_kJ_per_mol": {"ωB97M-V": 42.9, "PBE0-D3(BJ)": 43.3, "r²SCAN-D4": 34.0, "LC-ωPBE-D3(BJ)": 46.4, "CCSD(T)": 50.4, "ωB97M-V in C-PCM": 46.3}, "energy_without_thermal_terms_by_ωB97M-V_kJ_per_mol": -20.4, "centre": "Si2", "centre's_charge": 1.78, "centre's_neighbours": [{"atoms": "Si2–N6", "group": "NH₂(Si), which leaves", "length_ang": 1.963, "bond_order": 0.43, "charge": -0.96, "hydrogen_bonds_accepted": 0}, {"atoms": "Si2–O1", "group": "OH", "length_ang": 1.648, "bond_order": 0.74, "charge": -0.93, "hydrogen_bonds_accepted": 0, "angle_from_the_leaving_atom": 96}, {"atoms": "Si2–O3", "group": "O", "length_ang": 1.582, "bond_order": 1.0, "charge": -1.08, "hydrogen_bonds_accepted": 2, "angle_from_the_leaving_atom": 104}, {"atoms": "Si2–N4", "group": "NH(Si)", "length_ang": 1.738, "bond_order": 0.73, "charge": -1.19, "hydrogen_bonds_accepted": 0, "angle_from_the_leaving_atom": 82}, {"atoms": "Si2–O10", "group": "OH₂", "length_ang": 2.353, "bond_order": 0.19, "charge": -0.75, "hydrogen_bonds_accepted": 0, "angle_from_the_leaving_atom": 164}]}, {"point": "intermediate 1", "what": "an adduct", "molecules": "Si₂H₈N₂O₃ + 3 H₂O", "free_energy_at_25_C_kJ_per_mol": {"ωB97M-V": 33.6, "PBE0-D3(BJ)": 30.2, "r²SCAN-D4": 22.0, "LC-ωPBE-D3(BJ)": 32.6, "CCSD(T)": 40.0, "ωB97M-V in C-PCM": 41.0}, "energy_without_thermal_terms_by_ωB97M-V_kJ_per_mol": -24.1, "centre": "Si2", "centre's_charge": 1.78, "centre's_neighbours": [{"atoms": "Si2–N6", "group": "NH₂(Si), which leaves", "length_ang": 2.082, "bond_order": 0.35, "charge": -0.96, "hydrogen_bonds_accepted": 0}, {"atoms": "Si2–O1", "group": "OH", "length_ang": 1.67, "bond_order": 0.7, "charge": -0.92, "hydrogen_bonds_accepted": 0, "angle_from_the_leaving_atom": 88}, {"atoms": "Si2–O3", "group": "O", "length_ang": 1.589, "bond_order": 0.95, "charge": -1.08, "hydrogen_bonds_accepted": 2, "angle_from_the_leaving_atom": 98}, {"atoms": "Si2–N4", "group": "NH(Si)", "length_ang": 1.749, "bond_order": 0.72, "charge": -1.2, "hydrogen_bonds_accepted": 0, "angle_from_the_leaving_atom": 79}, {"atoms": "Si2–O10", "group": "OH₂", "length_ang": 1.952, "bond_order": 0.36, "charge": -0.7, "hydrogen_bonds_accepted": 0, "angle_from_the_leaving_atom": 168}]}, {"point": "saddle 2", "what": "Between the two ends of its descents, Si2–N6 breaks, H17 moves from O7 to O8, H20 moves from O8 to O9 and H22 moves from O9 to O1.", "unstable_mode_per_cm": "146i", "that_mode_mostly_changes": ["Si2–N6"], "free_energy_at_25_C_kJ_per_mol": {"ωB97M-V": 31.4, "PBE0-D3(BJ)": 28.9, "r²SCAN-D4": 19.8, "LC-ωPBE-D3(BJ)": 31.5, "CCSD(T)": 39.5, "ωB97M-V in C-PCM": 38.8}, "energy_without_thermal_terms_by_ωB97M-V_kJ_per_mol": -19.6, "note": "By ωB97M-V, with the thermal terms, it lies under a neighbouring minimum, and so is no barrier from that side.", "centre": "Si2", "centre's_charge": 1.8, "centre's_neighbours": [{"atoms": "Si2–N6", "group": "NH₂(Si), which leaves", "length_ang": 2.343, "bond_order": 0.22, "charge": -0.99, "hydrogen_bonds_accepted": 0}, {"atoms": "Si2–O1", "group": "O", "length_ang": 1.581, "bond_order": 0.97, "charge": -1.07, "hydrogen_bonds_accepted": 2, "angle_from_the_leaving_atom": 93}, {"atoms": "Si2–O3", "group": "OH", "length_ang": 1.668, "bond_order": 0.7, "charge": -0.92, "hydrogen_bonds_accepted": 0, "angle_from_the_leaving_atom": 84}, {"atoms": "Si2–N4", "group": "NH(Si)", "length_ang": 1.732, "bond_order": 0.75, "charge": -1.21, "hydrogen_bonds_accepted": 0, "angle_from_the_leaving_atom": 74}, {"atoms": "Si2–O7", "group": "OH₂", "length_ang": 1.856, "bond_order": 0.43, "charge": -0.7, "hydrogen_bonds_accepted": 0, "angle_from_the_leaving_atom": 167}], "other_changing_bonds": [{"atoms": "O7–H17", "length_ang": 1.044, "bond_order": 0.61}, {"atoms": "O8–H17", "length_ang": 1.487, "bond_order": 0.21}], "other_imaginary_modes_counted_as_real_per_cm": ["43i"]}, {"point": "the products' complex", "molecules": "Si₂H₈N₂O₃ + 3 H₂O", "free_energy_at_25_C_kJ_per_mol": {"ωB97M-V": -93.8, "PBE0-D3(BJ)": -94.1, "r²SCAN-D4": -102.3, "LC-ωPBE-D3(BJ)": -92.2, "CCSD(T)": -92.6, "ωB97M-V in C-PCM": -93.7}, "energy_without_thermal_terms_by_ωB97M-V_kJ_per_mol": -147.0, "centre": "Si2", "centre's_charge": 1.89, "centre's_neighbours": [{"atoms": "Si2–N6", "group": "NH₂(Si), which leaves", "length_ang": 3.974, "bond_order": 0, "charge": -1.01, "hydrogen_bonds_accepted": 1}, {"atoms": "Si2–O1", "group": "OH", "length_ang": 1.639, "bond_order": 0.76, "charge": -0.94, "hydrogen_bonds_accepted": 0}, {"atoms": "Si2–O3", "group": "OH", "length_ang": 1.635, "bond_order": 0.77, "charge": -0.94, "hydrogen_bonds_accepted": 0}, {"atoms": "Si2–N4", "group": "NH(Si)", "length_ang": 1.72, "bond_order": 0.74, "charge": -1.21, "hydrogen_bonds_accepted": 0}, {"atoms": "Si2–O10", "group": "OH", "length_ang": 1.644, "bond_order": 0.73, "charge": -0.94, "hydrogen_bonds_accepted": 0}]}], "barrier": {"at_25_C_kJ_per_mol": {"ωB97M-V": 42.9, "PBE0-D3(BJ)": 43.3, "r²SCAN-D4": 34.0, "LC-ωPBE-D3(BJ)": 46.4, "CCSD(T)": 50.4, "ωB97M-V in C-PCM": 46.3}, "range_over_the_methods_kJ_per_mol": 16.4, "that_range_as_percent_of_ωB97M-V's_barrier": 38, "by_ωB97M-V_it_runs": "from the separate reactants to saddle 1", "its_parts_by_ωB97M-V_kJ_per_mol": {"energy_in_a_vacuum": -5.8, "the_continuum": -14.6, "zero_point_energy": 15.6, "thermal_enthalpy": -4.0, "minus_T_times_entropy": 51.8}, "the_same_rise_by_the_structures'_B3LYP-D4_kJ_per_mol": 38.6}, "rates": [{"celsius": 25, "barrier_by_ωB97M-V_kJ_per_mol": 42.9, "log10_of_the_rate_per_second_in_pure_water": {"ωB97M-V": 5.3, "PBE0-D3(BJ)": 5.2, "r²SCAN-D4": 6.8, "LC-ωPBE-D3(BJ)": 4.7, "CCSD(T)": 4.0, "ωB97M-V in C-PCM": 4.7}}, {"celsius": 80, "barrier_by_ωB97M-V_kJ_per_mol": 52.7, "log10_of_the_rate_per_second_in_pure_water": {"ωB97M-V": 5.1, "PBE0-D3(BJ)": 5.0, "r²SCAN-D4": 6.4, "LC-ωPBE-D3(BJ)": 4.5, "CCSD(T)": 4.0, "ωB97M-V in C-PCM": 4.6}}, {"celsius": 160, "barrier_by_ωB97M-V_kJ_per_mol": 67.2, "log10_of_the_rate_per_second_in_pure_water": {"ωB97M-V": 4.8, "PBE0-D3(BJ)": 4.8, "r²SCAN-D4": 5.9, "LC-ωPBE-D3(BJ)": 4.4, "CCSD(T)": 3.9, "ωB97M-V in C-PCM": 4.4}}], "net_reaction": {"about": "That bond's reaction with the neutral reagent, between separate molecules in the continuum with no explicit water, each at 1 mol/L but for water, which is pure. Against eight measured equilibria, ωB97M-V's net reactions are 28 kJ/mol (109%) too favourable for the four in which HF replaces a borate's OH, and 6 (47%) off on average for the rest.", "smiles": "O + O[Si]1(O)N[SiH2]N1 >> N[SiH2]N[Si](O)(O)O", "free_energy_at_25_C_kJ_per_mol": {"ωB97M-V": -90.6, "PBE0-D3(BJ)": -90.3, "r²SCAN-D4": -98.2, "LC-ωPBE-D3(BJ)": -87.8, "CCSD(T)": -89.7, "ωB97M-V in C-PCM": -92.8}, "energy_without_thermal_terms_by_ωB97M-V_kJ_per_mol": -129.6}, "other_saddles_or_held_points": {"about": "These are the structures' own B3LYP-D4 energies, with no thermal terms, above the reactants' complex. None is on the paths above.", "list": [{"between": ["the reactants' complex", "an adduct"], "is_a_saddle": true, "energy_kJ_per_mol": 35.5, "changing_bonds_ang": ["Si–O 2.34"]}, {"between": ["an adduct", "an adduct"], "is_a_saddle": true, "energy_kJ_per_mol": 60.4, "changing_bonds_ang": ["N–H 1.22", "O–H 1.31"]}, {"between": ["intermediate 1", "an adduct"], "is_a_saddle": true, "energy_kJ_per_mol": 60.5, "changing_bonds_ang": ["N–H 1.22", "O–H 1.31"]}]}, "starts_in_the_search": 10429, "series": ["Si(OH)₂ in a ring of NH and SiH₂, in which what changes is the ring's size", "Si(OH)₂–NH in the ring Si(OH)₂NH(SiH₂NH) with each etchant"], "structures_ang": {"the separate cluster": ["O -1.851 0.786 0.916", "Si -0.791 0.065 -0.119", "O -1.763 -0.429 -1.348", "N 0.613 0.949 -0.576", "Si 1.703 -0.252 0.051", "N 0.274 -1.128 0.515", "H -1.491 1.160 1.735", "H -2.710 -0.231 -1.303", "H 0.756 1.840 -1.038", "H 2.563 -0.924 -0.955", "H 2.570 0.195 1.168", "H 0.127 -2.030 0.954"], "the reactants' complex": ["O 0.645 0.968 2.015", "Si -0.215 0.694 0.663", "O -0.244 -0.933 0.451", "N -1.733 1.503 0.573", "Si -1.239 2.533 -0.730", "N 0.270 1.633 -0.738", "O 1.361 -2.857 1.551", "O 0.243 0.005 -3.080", "O 2.321 -0.824 3.093", "O -1.314 -1.830 -1.818", "H 1.275 0.294 2.393", "H -0.698 -1.288 -0.367", "H -2.630 1.339 1.019", "H -2.040 2.406 -1.972", "H -1.086 3.975 -0.416", "H 1.192 2.049 -0.862", "H 0.808 -3.491 2.034", "H 0.727 -2.222 1.137", "H 0.274 0.608 -2.292", "H -0.149 0.537 -3.789", "H 3.246 -0.651 2.859", "H 2.074 -1.645 2.596", "H -0.834 -1.194 -2.407", "H -2.253 -1.608 -1.914"], "saddle 1": ["O 0.645 1.623 0.503", "Si -0.540 0.555 0.091", "O -0.475 -0.914 0.674", "N -1.580 0.998 -1.229", "Si -2.870 1.755 -0.408", "N -1.963 1.424 1.127", "O 2.999 0.205 0.174", "O -0.126 -2.669 -1.262", "O 1.825 -1.657 1.747", "O 0.911 -0.110 -1.637", "H 1.567 1.289 0.434", "H -1.660 2.248 1.659", "H -1.415 0.846 -2.218", "H -4.178 1.069 -0.398", "H -3.047 3.209 -0.606", "H -2.420 0.795 1.796", "H 3.932 0.422 0.321", "H 2.766 -0.529 0.801", "H -0.304 -2.098 -0.454", "H 0.519 -3.330 -0.972", "H 0.928 -1.406 1.361", "H 1.969 -2.577 1.480", "H 1.810 -0.081 -1.251", "H 0.708 -1.068 -1.733"], "intermediate 1": ["O -2.157 -0.854 -1.297", "Si -0.771 -0.300 -0.547", "O -0.777 -0.030 1.018", "N 0.680 -0.197 -1.518", "Si 1.304 -1.784 -1.479", "N -0.094 -2.268 -0.481", "O 0.099 3.374 0.197", "O 0.850 1.670 2.115", "O 0.016 -1.987 2.586", "O -1.266 1.531 -1.005", "H -2.847 -0.192 -1.448", "H -0.740 -2.949 -0.890", "H 1.047 0.643 -1.956", "H 1.335 -2.524 -2.761", "H 2.581 -1.986 -0.758", "H 0.100 -2.561 0.484", "H 0.874 3.644 -0.321", "H 0.461 2.850 0.966", "H 0.212 0.985 1.717", "H 0.497 1.874 2.993", "H 0.907 -1.748 2.880", "H -0.285 -1.211 2.016", "H -1.302 1.746 -1.952", "H -0.725 2.273 -0.557"], "saddle 2": ["O 0.512 0.824 -0.206", "Si -0.263 -0.508 0.146", "O 0.486 -1.611 1.149", "N -1.556 -1.131 -0.823", "Si -0.875 -2.045 -2.100", "N 0.767 -1.719 -1.575", "O -1.403 0.185 1.437", "O -0.463 1.889 3.053", "O 1.682 2.330 1.543", "O 1.325 1.275 -2.669", "H 1.348 -2.505 -1.278", "H 0.308 -1.507 2.096", "H -2.535 -0.908 -0.656", "H -1.168 -3.498 -2.068", "H -1.152 -1.522 -3.459", "H 1.330 -1.085 -2.147", "H -1.034 0.870 2.133", "H -2.016 -0.417 1.892", "H -0.196 1.486 3.894", "H 0.387 2.145 2.590", "H 1.740 3.222 1.170", "H 1.259 1.755 0.818", "H 0.991 1.114 -1.733", "H 0.525 1.363 -3.206"], "the products' complex": ["O 1.142 0.179 -2.372", "Si 1.306 0.191 -0.741", "O 2.825 0.748 -0.505", "N 0.106 1.168 0.008", "Si -0.867 0.898 1.405", "N -2.228 -0.141 1.045", "O -1.151 -1.113 -3.085", "O 3.303 1.677 2.013", "O -1.340 -2.203 -0.567", "O 1.201 -1.314 -0.087", "H 0.309 -0.235 -2.713", "H 3.029 1.082 0.404", "H -0.018 2.091 -0.414", "H -0.119 0.187 2.467", "H -1.292 2.237 1.885", "H -2.957 0.279 0.463", "H -1.342 -1.561 -2.226", "H -1.909 -0.529 -3.240", "H 2.610 2.320 2.233", "H 3.192 0.969 2.668", "H -1.745 -1.522 0.052", "H -1.721 -3.060 -0.326", "H 0.350 -1.795 -0.232", "H -2.683 -0.552 1.865"]}, "run_times": ["search by a learned potential (OrbMol-v2) plus a model of solvation (24 atoms): 790 s on 32 vCPUs (AMD EPYC).", "convergence of saddles, with the descents to their ends, by B3LYP-D4 in C-PCM water, in PySCF, 6 runs (24 atoms): 319 to 544 s each on 8 vCPUs (AMD EPYC, Intel Xeon).", "relaxation of the lowest candidates by B3LYP-D4 in C-PCM water, in PySCF, 3 runs (24 atoms): 264 to 326 s each on 8 vCPUs (AMD EPYC, Intel Xeon).", "vibrations by B3LYP-D4 in C-PCM water, in PySCF, 6 runs (15 to 24 atoms): 235 to 619 s each on 16 vCPUs (AMD EPYC, Intel Xeon).", "def2-TZVPD single points in PySCF, in four functionals in SMD water, and in ωB97M-V also in C-PCM and a vacuum, 14 runs (3 to 24 atoms): 18 to 814 s each on 4 vCPUs (AMD EPYC, Intel Xeon).", "search by a learned potential (OrbMol-v2) plus a model of solvation, 3 runs (12 to 15 atoms): 87 to 287 s each on 16 vCPUs (AMD EPYC).", "relaxation of the lowest candidates by B3LYP-D4 in C-PCM water, in PySCF, 4 runs (3 to 15 atoms): 17 to 323 s each on 4 vCPUs (AMD EPYC, Intel Xeon).", "vibrations by B3LYP-D4 in C-PCM water, in PySCF, 3 runs (3 to 12 atoms): 7 to 248 s each on 4 vCPUs (AMD EPYC, Intel Xeon).", "search by a learned potential (OrbMol-v2) plus a model of solvation (3 atoms): 10 s on 4 vCPUs (AMD EPYC)."]}